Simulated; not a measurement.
{"material": "amorphous As₈S₈₃Se₉", "family": "infrared chalcogenide glasses", "design": {"base": "S", "second": "As", "second_percent": 8, "third": "Se", "third_percent": 9, "fourth": null, "fourth_percent": 0}, "nominal_atomic_percent": {"As": 8.0, "S": 83.0, "Se": 9.0}, "method": "One cell of this glass, which learned potentials quenched from the melt and DFT then relaxed. One cell's values scatter about the glass's. The melts were cooled under a load, which was chosen to bring six trial glasses near their measured densities. So fast a quench leaves more disorder than a real glass has, and the composition may really crystallise or unmix. VASP then calculated the cells in r²SCAN+rVV10 at one k-point, without spin. A cell counts as relaxed if no force is over 0.15 eV/Å. A learned potential proposes how the ions follow a strain or a field, and directions in which it slides are pinned. That can leave one cell's modulus a fifth too high. The moduli are Voigt's averages, an upper bound. Neighbours are counted within 0.4 Å of the sum of their covalent radii but not across four-membered rings, and their means are over the atoms. The mean bond length averages each kind of bond's median. The formation energy is from the elements' crystals and molecules, whose runs had their own cutoff and k-meshes, with no correction. The electrons' responses are plain r²SCAN's. The spectrum is of independent electrons on a finer mesh, with the empty bands raised by HSE06's shift. Tauc's line is fitted where α is 100,000 to 400,000 per cm. The index is at 1550 nm, from that spectrum alone. The index leaves out the defects' absorption, below the Tauc gap or under 0.25 eV in r²SCAN. A nearly gapless cell's index can be a fifth from the others'.", "check_against_measurements": {"summary": "Against measurements on chalcogenide films and glasses, this method's mean error, and its root-mean-square error in a change, were: density 3% low and 4% (32 cases, and 1 with no value); Young's modulus 14% low and 20% (32 cases); index 7% high and 11% (18 cases); dielectric constant κ 4% high and 24% (8 cases, and 2 with no value); Tauc gap 22% low and 29% (27 cases). Over amorphous materials of all sorts, they were 1% high and 2% for 50 bond lengths, and 1% high and 13% for 53 coordination numbers. Between like materials the Tauc gap did no better than predicting no change. There were too few cases to judge dielectric constant κ. No formation energy or thermal conductivity was compared.", "properties": {"density": {"bar": "met", "least_change_taken_as_resolved": "10%"}, "Young's modulus": {"bar": "missed, with an error in a change of 20%, against a bar of 13% and 44% for predicting no change", "least_change_taken_as_resolved": "22%"}, "refractive index": {"bar": "missed, with an error in a change of 11%, against a bar of 3.5% and 22% for predicting no change", "least_change_taken_as_resolved": "13%"}, "mean bond length": {"bar": "missed, with an error in a change of 2.7% among films, against a bar of 2% and 22% for predicting no change", "least_change_taken_as_resolved": "4%"}, "mean coordination number": {"bar": "missed, with an error in a change of 13% (15% among films), against a bar of 10% and 69% for predicting no change", "least_change_taken_as_resolved": "17%"}}, "failed": {"Tauc gap, between like materials": "an error in a change of 29%, against a bar of 9% and 24% for predicting no change"}}, "atoms_in_the_cell": {"As": 8, "S": 83, "Se": 9}, "density_g_per_cm3": 2.394, "youngs_modulus_gpa": 10.028, "mean_coordination": 2.08, "mean_bond_length_angstrom": 2.135, "formation_energy_ev_per_atom": 0.059, "static_dielectric_constant": 5.133, "refractive_index": 2.153, "tauc_gap_ev": 2.305, "bulk_modulus_gpa": 8.497, "shear_modulus_gpa": 3.847, "electronic_dielectric_constant": 4.685, "hse06_gap_between_levels_at_gamma_ev": 2.702, "failures": [], "structure_from_the_learned_potential": {"cubic_cell_side_angstrom": 13.831, "positions_angstrom": {"As": [[8.993, 4.752, 13.194], [1.392, 10.317, 3.499], [1.496, 13.068, 1.306], [6.616, 12.078, 6.641], [10.526, 11.541, 12.469], [11.795, 2.213, 3.863], [9.832, 13.611, 4.781], [1.769, 7.126, 6.165]], "S": [[7.238, 1.832, 8.253], [6.009, 1.366, 3.043], [3.239, 4.493, 1.824], [8.329, 7.645, 2.793], [7.353, 2.061, 10.356], [4.541, 7.213, 12.022], [8.577, 6.462, 6.99], [6.785, 13.437, 3.705], [4.993, 7.576, 2.881], [1.467, 5.0, 0.842], [4.652, 2.139, 5.893], [5.694, 1.123, 11.053], [0.044, 7.024, 4.684], [4.833, 6.197, 5.932], [13.494, 7.756, 10.103], [1.385, 1.141, 6.2], [10.862, 13.62, 11.546], [4.19, 2.461, 10.868], [10.386, 3.059, 10.529], [2.544, 7.353, 12.439], [12.183, 12.047, 0.177], [13.508, 10.877, 10.858], [8.107, 9.074, 11.551], [5.524, 9.628, 8.618], [3.063, 7.977, 2.37], [9.786, 4.57, 1.522], [9.127, 8.734, 4.405], [5.683, 7.953, 13.576], [13.301, 1.672, 0.51], [5.731, 3.923, 13.095], [8.684, 8.459, 9.681], [5.764, 6.57, 1.241], [0.943, 10.377, 12.444], [9.805, 10.269, 7.171], [1.882, 5.402, 12.733], [11.555, 3.622, 5.669], [7.541, 3.028, 13.619], [3.021, 5.431, 5.29], [3.585, 12.2, 12.502], [6.684, 10.568, 11.626], [12.591, 8.032, 5.914], [2.494, 13.388, 11.208], [6.033, 9.855, 6.652], [5.342, 4.884, 9.013], [13.071, 2.655, 8.815], [4.621, 6.492, 7.936], [2.412, 3.545, 8.55], [13.691, 9.12, 13.578], [7.076, 5.665, 9.805], [10.76, 3.447, 12.487], [0.891, 12.515, 3.389], [10.525, 7.838, 0.021], [3.538, 1.894, 8.937], [11.497, 11.148, 6.488], [11.392, 13.315, 9.611], [10.605, 5.192, 4.791], [5.37, 12.704, 8.453], [8.667, 12.306, 13.571], [5.904, 2.86, 4.497], [8.669, 5.176, 8.63], [1.23, 6.66, 9.439], [9.168, 1.558, 7.726], [3.156, 10.059, 2.074], [1.095, 11.543, 6.584], [11.667, 4.087, 9.274], [7.659, 12.358, 11.77], [2.496, 10.474, 5.537], [12.698, 10.37, 1.164], [1.937, 13.281, 7.263], [12.021, 0.338, 5.1], [0.298, 1.901, 12.483], [4.117, 11.091, 8.77], [5.36, 12.367, 4.763], [11.703, 7.264, 1.568], [0.87, 3.269, 9.9], [0.55, 5.881, 7.665], [8.429, 10.6, 4.06], [0.17, 9.637, 9.327], [11.709, 5.2, 1.381], [8.621, 5.192, 5.379], [1.067, 1.451, 1.76], [3.646, 13.11, 1.977], [0.542, 13.811, 11.697]], "Se": [[9.601, 13.259, 8.31], [4.17, 2.961, 0.557], [4.789, 13.371, 0.083], [10.617, 9.271, 9.063], [8.781, 8.864, 1.072], [12.236, 9.965, 4.779], [10.002, 11.864, 3.055], [2.79, 1.619, 4.625], [9.525, 1.668, 3.303]]}}, "structure_relaxed_by_dft": {"cubic_cell_side_angstrom": 14.018, "positions_angstrom": {"As": [[8.864, 4.56, 0.056], [1.469, 10.584, 3.474], [1.788, 13.504, 1.433], [6.749, 12.14, 7.302], [11.084, 11.975, 12.358], [11.82, 1.525, 3.596], [9.411, 13.692, 4.709], [1.13, 7.591, 6.017]], "S": [[7.504, 1.624, 8.619], [6.164, 1.699, 3.891], [2.814, 4.88, 1.456], [8.299, 8.146, 2.535], [7.483, 2.069, 10.703], [5.111, 7.191, 11.915], [9.492, 6.238, 6.694], [6.396, 0.972, 5.692], [4.68, 7.868, 2.545], [1.397, 5.359, 0.023], [3.557, 2.654, 5.825], [5.657, 1.367, 11.222], [13.718, 7.471, 4.223], [4.288, 6.884, 6.118], [13.935, 8.01, 10.132], [1.115, 0.039, 6.779], [11.423, 0.071, 11.531], [4.265, 2.832, 10.964], [10.218, 4.046, 11.189], [3.074, 7.473, 11.903], [12.581, 12.275, 0.07], [0.43, 11.034, 10.987], [8.495, 9.241, 11.4], [5.449, 9.451, 8.88], [2.788, 8.249, 1.778], [10.122, 4.555, 1.985], [8.855, 9.249, 4.151], [5.997, 8.005, 13.582], [13.831, 1.835, 0.339], [5.719, 3.84, 13.633], [8.639, 9.015, 9.278], [5.592, 6.728, 1.137], [1.294, 10.536, 12.832], [11.578, 10.573, 8.776], [2.284, 5.586, 12.228], [11.967, 2.487, 5.702], [7.248, 3.206, 0.915], [2.665, 6.177, 5.107], [4.012, 12.557, 12.947], [7.12, 10.615, 11.872], [11.972, 8.093, 5.059], [3.006, 13.691, 11.552], [5.792, 10.06, 6.959], [5.779, 4.54, 8.036], [12.639, 3.632, 9.097], [4.275, 5.887, 7.959], [1.884, 3.338, 8.685], [13.96, 9.286, 13.642], [7.219, 5.687, 9.093], [10.084, 2.992, 12.952], [0.782, 12.752, 3.297], [10.6, 7.728, 13.871], [3.382, 2.125, 9.122], [12.966, 10.45, 7.324], [11.979, 13.815, 9.592], [11.625, 4.392, 5.069], [5.782, 12.516, 9.338], [9.203, 12.569, 13.497], [4.334, 3.052, 4.087], [9.048, 5.176, 8.437], [0.846, 6.516, 9.141], [9.412, 1.594, 8.031], [2.826, 10.301, 1.661], [2.088, 10.811, 6.642], [12.122, 4.726, 10.831], [7.975, 12.515, 11.859], [3.225, 10.723, 4.921], [12.825, 10.49, 0.969], [2.35, 12.62, 7.58], [11.637, 13.382, 4.216], [0.739, 1.985, 12.561], [4.357, 11.029, 9.546], [5.337, 13.143, 5.812], [12.021, 7.14, 1.259], [0.082, 2.293, 9.326], [13.921, 6.201, 7.339], [7.49, 10.778, 4.256], [1.144, 9.703, 9.674], [11.91, 5.103, 1.153], [9.586, 4.833, 5.238], [1.261, 1.687, 1.8], [3.893, 13.472, 2.262], [1.021, 0.016, 11.922]], "Se": [[10.18, 13.507, 8.354], [3.883, 3.12, 0.585], [4.987, 13.923, 0.387], [10.75, 8.503, 9.189], [9.356, 9.213, 0.867], [12.027, 10.301, 5.294], [8.251, 12.444, 3.017], [2.148, 0.951, 5.086], [9.424, 1.64, 3.307]]}}, "run_times": ["melt and quench on a learned NEP in LAMMPS, and an anneal on PET-MAD-S 1.6, 6 runs (100 atoms): 1,012 to 1,778 s each on 4 vCPUs (AMD EPYC).", "r²SCAN+rVV10 relaxation in VASP, 6 runs (100 atoms): 504 to 4,524 s each on 16 vCPUs (AMD EPYC, Intel Xeon).", "r²SCAN response to a field in VASP, 3 runs (100 atoms): 1,253 to 1,724 s each on 16 vCPUs (AMD EPYC).", "r²SCAN+rVV10 force constants in VASP, 3 runs (100 atoms): 496 to 1,156 s each on 16 vCPUs (AMD EPYC).", "r²SCAN+rVV10 elastic constants in VASP, 6 runs (100 atoms): 798 to 9,260 s each on 16 vCPUs (AMD EPYC).", "HSE06 levels in VASP, 4 runs (100 atoms): 190 to 2,577 s each on 16 vCPUs (AMD EPYC, Intel Xeon).", "r²SCAN optical spectrum in VASP, 4 runs (100 atoms): 605 to 3,340 s each on 16 vCPUs (AMD EPYC, Intel Xeon).", "r²SCAN response to a field in VASP, with no result: 250 s on 16 vCPUs (AMD EPYC)."]}